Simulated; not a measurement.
{"material": "amorphous Ta₇₇La₁₂Al₁₁ oxide", "nominal_atomic_percent": {"Al": 3.36, "La": 3.67, "O": 69.42, "Ta": 23.55}, "how_its_cells_were_made": "The learned potential PET-MAD-S 1.6 cooled 6 melts of about 99 atoms (starting temperature 3900 to 4500 K) at 85 to 98 K/ps, with its pressure corrected to DFT's, to 45% of their starting temperature, and then to 300 K in a few ps. VASP, in r²SCAN+rVV10 without spin, then relaxed each glass's atoms and volume at 0 K. Springs kept the hot anions from pairing. So fast a quench leaves more disorder than a real glass has, and the composition may really crystallise or unmix.", "cell": "Number 4 of 6. One cell's values scatter about the glass's.", "atoms_in_the_cell": {"Al": 3, "La": 4, "O": 68, "Ta": 23}, "structure": {"method": "A learned potential's quench, last relaxed in r²SCAN+rVV10 by our DFT code.", "cubic_cell_side_angstrom": 11.052, "positions_angstrom": {"Al": [[6.09, 8.98, 9.17], [7.46, 1.04, 6.28], [10.8, 7.74, 11.04]], "La": [[1.22, 4.0, 0.29], [7.37, 0.16, 3.11], [6.9, 6.11, 6.03], [3.91, 4.41, 7.77]], "O": [[8.24, 5.34, 8.04], [4.53, 8.82, 8.34], [9.79, 9.83, 7.69], [7.78, 8.99, 9.74], [5.54, 5.04, 9.25], [4.37, 10.2, 6.23], [0.17, 8.34, 6.44], [8.8, 2.14, 2.87], [0.39, 8.29, 1.63], [3.66, 0.71, 0.39], [2.95, 7.96, 5.19], [1.75, 1.94, 7.05], [1.13, 10.49, 8.86], [3.5, 1.39, 4.96], [7.26, 8.97, 3.35], [8.71, 0.86, 10.88], [3.5, 0.45, 8.62], [2.29, 5.66, 1.98], [10.57, 9.54, 4.23], [3.4, 6.21, 10.13], [5.19, 3.17, 3.04], [6.86, 7.56, 8.17], [7.22, 6.31, 3.54], [5.59, 4.09, 5.93], [5.65, 8.03, 5.21], [8.27, 2.54, 6.71], [10.38, 3.27, 8.1], [6.36, 1.46, 4.94], [2.28, 8.2, 7.86], [7.39, 5.92, 10.65], [8.38, 4.45, 1.56], [10.82, 3.1, 5.03], [4.9, 4.64, 1.0], [3.22, 9.56, 10.78], [1.05, 10.96, 0.68], [3.27, 3.99, 4.5], [0.27, 4.37, 2.75], [0.08, 6.03, 0.49], [1.71, 10.43, 5.99], [3.05, 3.08, 1.59], [8.99, 3.56, 10.19], [4.58, 6.22, 3.44], [9.47, 10.25, 1.85], [4.61, 6.44, 6.99], [9.63, 6.58, 2.79], [10.09, 7.3, 8.98], [1.63, 4.74, 7.13], [5.18, 8.0, 10.47], [4.67, 8.96, 2.18], [10.56, 2.61, 1.14], [8.42, 10.9, 5.42], [5.64, 10.65, 9.91], [8.48, 7.86, 5.89], [6.66, 0.27, 7.63], [10.32, 9.42, 10.33], [1.9, 9.74, 3.26], [0.9, 7.12, 4.08], [1.67, 2.15, 9.97], [4.62, 2.05, 7.16], [6.89, 2.55, 8.92], [8.97, 7.58, 0.38], [5.23, 0.62, 2.03], [1.25, 7.96, 10.02], [6.9, 10.03, 0.92], [0.38, 0.96, 3.14], [6.75, 2.38, 0.92], [6.27, 6.97, 1.42], [4.72, 2.5, 10.17]], "Ta": [[0.37, 10.21, 2.24], [8.44, 3.49, 8.33], [5.33, 5.97, 10.79], [10.59, 2.6, 3.17], [8.71, 10.07, 0.09], [8.1, 6.26, 1.72], [3.16, 8.04, 9.61], [2.15, 0.42, 10.17], [8.61, 2.67, 0.73], [3.72, 4.72, 2.83], [0.31, 8.85, 8.38], [9.47, 9.34, 5.87], [5.46, 1.23, 8.74], [8.25, 7.04, 9.36], [0.59, 3.3, 6.74], [1.33, 8.85, 4.86], [4.75, 2.33, 1.02], [5.87, 7.78, 3.22], [4.89, 2.71, 4.87], [4.24, 8.23, 6.47], [4.93, 10.19, 0.77], [3.11, 0.49, 6.58], [0.42, 6.33, 2.47]]}}, "density": {"method": "The volume that VASP's r²SCAN+rVV10 gave after the learned potential's quench.", "known_error": "It was 4% from the measured density (root mean square) in 45 oxide glasses and dense films.", "g_per_cm3": 7.24}, "thermal_conductivity": {"method": "Calculated by the harmonic theory of Allen and Feldman, in r²SCAN+rVV10 without spin, by our plane-wave PAW DFT code. That relaxed the cell's atoms again at its volume, to 0.003 eV/Å, and found its force constants by perturbation theory, at 500 eV and Γ. They were interpolated to 4×4×4 wavevectors, with the long-ranged forces of the Born charges. A mode's diffusivity sums its couplings to the others by the heat flux, and we gave that sum's delta function a Gaussian's standard deviation of 1.1 meV, which is four spacings of the lower half of the modes. The modes have Bose–Einstein statistics, and the structure is frozen at every temperature. Anharmonicity, the long free paths of sound waves, any electrons' heat and a film's interfaces are left out.", "known_error": "It usually reads low, and it failed its check on films. For about 55 bulk oxide glasses at room temperature, it gave a median 0.8 of the measured value, and 0.65 to 1.1 for eight in ten. About a quarter of those were measured as diffusivities, which we multiplied by our own heat capacities. For 19 oxide and nitride films the median was 0.8 too, but that range was 0.5 to 1.6, and it predicted the changes between one laboratory's films no better than assuming none. In–Zn and In–Ga–Zn oxides read 0.45 to 0.75, and no oxide of Hf or Zr could be checked. Other temperatures are nearly unchecked, and the cold values can be much lower still, as Si₃N₄'s was at 100 K.", "at_300_k_w_per_m_k": 0.67, "along_x_y_and_z_at_300_k_w_per_m_k": [0.69, 0.681, 0.639], "by_temperature_w_per_m_k": {"100 K": 0.345, "150 K": 0.463, "200 K": 0.551, "250 K": 0.619, "300 K": 0.67, "400 K": 0.737, "500 K": 0.777, "600 K": 0.802}}, "dielectric_response": {"method": "Perturbation theory in r²SCAN+rVV10 by our DFT code, on a shifted 2×2×2 mesh, with the ions' part from the harmonic modes at Γ. One soft mode can dominate that part in a cell.", "known_error": "These weren't themselves checked against measurements. In 356 oxide cells both constants were a median 2% above those of a method in VASP, whose static constant erred by about 25% against measured oxides. That one was 1.6 to 1.8 times too high for five of nine films with much La or Zr, and only 0.4 to 0.6 of the four highest measured constants, those of Nb₂O₅, SrTa₂O₆, LaLuO₃ and a bismuth borate.", "electronic_dielectric_constant": 4.19, "static_dielectric_constant": 19.0, "mean_born_charges_e": {"Al": 3.08, "La": 4.51, "O": -2.45, "Ta": 6.06}}, "run_times": ["r²SCAN+rVV10 relaxation, perturbation theory with a field and Allen–Feldman sums in our DFT code (98 atoms): 484 s on 16 vCPUs (AMD EPYC)."]}